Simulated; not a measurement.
{"series": "Cl atoms in place of O in amorphous Ga–Zn oxide (Ga:Zn = 1:2)", "what_changes": "the site, named by the metals about the O that was taken out", "about": "These values are gathered from the members' own records, and the series may have further members that aren't given here. A pair of members is compared in the methods that have both. The methods disagree on it if two put it in opposite orders, each by more than any stated margin, and it's otherwise too close to tell if one is within that margin. Signs are counted likewise. A percentage is null where the mean size is within the margin. Agreement between methods doesn't show that they're right.", "quantities": [{"quantity": "the level (+1/−1) from the conduction edge, in eV", "methods_and_checks": ["Plane-wave PAW DFT in our DFT code, in periodic amorphous cells of about 72 metal atoms that a learned potential quenched and r²SCAN relaxed. r²SCAN found the structures, and the hybrids are single points there. DD-PBE0 has 1/ε∞ of exact exchange, and HISS is a double range-separated hybrid. Each site is an O that was chosen at random, apart from its cell's others. \"HSE06, relaxed\" is no single point, but has each structure converged again in HSE06. At each charge DFT relaxed starting structures about the site. Where a first round of those gave a form of the wanted sort, with an even number of electrons, a learned potential proposed more. The lowest form of that sort was taken, which needn't be the lowest in the cell. Where hops were searched, it then settled, step by step, into any lower minimum that it reaches with its charge kept, either over less than 0.2 eV or, if that minimum is no hop away, by a way no higher than its lowest hop. The film wasn't annealed about it. At +1 it's the ion Cl⁻ at the chosen O's site, or within 2.5 Å of it. At −1, r²SCAN searched for a form that traps two further electrons on metals, of which one lies within 4.2 Å of that site or of the ion. Where there is none, or the level (+1/−1) lies over the conduction edge, it's a shallow donor as far as this search shows, and any such trap is at most metastable. Its starts had the ion at or beside its site, so that form and level are for an ion that has had no time to diffuse away. Parting into a neutral vacancy and a distant ion is often lower, and is estimated apart, where both were calculated. That adds the vacancy's formation energy to that of the added ion that is its cell's lowest in r²SCAN, with no interaction or barrier. Charge 0 wasn't searched, since all three traps of one electron that we tested gave it to the band in a larger cell. A formation energy has the Fermi level at the same method's conduction edge, counts Cl from ½Cl₂ and O from ½O₂ at rest, and has Kumagai and Oba's correction for a charge's images. A level (q/q′) is the Fermi level at which those charges' lowest forms tie. Unless they say otherwise, levels are counted from the same method's conduction edge in the perfect cell, with its atoms at rest, so a positive one is in the band. The valence edge is that cell's highest filled level, and a level under it means that the holes would rather be in the band. Two charges' forms may lie at different places, and what is calculated from both then includes the energy of that move. A site that has no such form, as one that traps nothing, has no value. At 30 sites of ten such defects in three compositions, r²SCAN's search was repeated with up to twice the starts and other random shakes. Of their 55 forms, 51 kept their energy within 0.05 eV. The other four differed by 0.3 to 0.5 eV (20 to 35% of r²SCAN's mean gap), two each way, so a search can miss a lower form. The two that fell were among the five traps beside F or Cl, so the level (+1/−1) may well be too high, there by 0.15 eV. In cells four times as large, relaxed again in r²SCAN at the lower cutoff and with no new search, 55 formation energies moved by 0.13 eV, and 39 levels by 0.12 (root mean squares; both about 9% of that gap). Those of charged added O, of two holes and of two trapped electrons moved by up to 0.5. At the same structures, 16 r²SCAN levels differed in VASP by 0.04 eV, and 47 formation energies by 0.08 (root mean squares; 3 and 6% of that gap). At 15 sites this defect's formation energy at +1 was higher there, by 0.13 eV (9%) on average, for a reason that we haven't traced. From each method's conduction edge, 27 two-electron levels of added O, and of N, F or Cl in an O's place, lay on average 0.60 eV higher in r²SCAN than in the RPA with G₀W₀'s edge, and 0.42 higher in HSE06 (20 and 14% of G₀W₀'s gap). DD-PBE0's and HISS's differed from the RPA's by 2 and 4% of it (root mean squares). No energy or level of this defect in an amorphous film was compared with a measurement, so those and their trends with composition are unchecked. In crystals, the enthalpies of making ZnCl₂, GaCl₃ and InCl₃ from their metals' oxides and Cl₂, with O₂ given off, were compared with measured ones, at 298 K and with r²SCAN's harmonic modes. HSE06's were 0.06 eV off for each Cl (a root mean square; 25% of these small enthalpies), within our bar of 0.2 eV, r²SCAN's 28%, DD-PBE0's 24% and HISS's 9%. HSE06's changes between metals were off by 12% of the measured changes, within our bar of 50%. None has dispersion, which would lower these open crystals, so errors may cancel there. HSE06's gap of amorphous InGaZnO₄ is 21% under measured ones, and DD-PBE0's and HISS's are 8 to 9% over."], "members": [{"member": "cell 1, site 123 (GaZn3)", "note": "One of its forms is shallow in r²SCAN.", "HSE06": 0.43, "DD-PBE0": -0.06, "HISS": 0.12, "HSE06, relaxed": 0.41}, {"member": "cell 2, site 131 (Ga2Zn)", "note": "One of its forms is shallow in r²SCAN.", "HSE06": 0.71, "DD-PBE0": 0.26, "HISS": 0.52, "HSE06, relaxed": 0.68}, {"member": "cell 3, site 113 (GaZn3)", "note": "A form of it settled lower while its hops were searched. One of its forms is shallow in r²SCAN.", "HSE06": 0.55, "DD-PBE0": 0.1, "HISS": 0.38, "HSE06, relaxed": 0.53}, {"member": "cell 4, site 104 (Zn4)", "note": "Its defect led to a lower form of the cell. Its charges' forms lie 2.5 Å apart. One of its forms is shallow in r²SCAN.", "r²SCAN": 0.09, "HSE06": -0.16, "DD-PBE0": -0.6, "HISS": -0.35, "HSE06, relaxed": -0.18}, {"member": "cell 5, site 116 (Ga2Zn)", "note": "One of its forms is shallow in r²SCAN.", "HSE06": 0.39, "DD-PBE0": -0.11, "HISS": 0.03, "HSE06, relaxed": 0.36}, {"member": "cell 6, site 126 (GaZn3)", "r²SCAN": 0.26, "HSE06": 0.01, "DD-PBE0": -0.46, "HISS": -0.22, "HSE06, relaxed": 0.0}, {"member": "cell 7, site 107 (GaZn3)", "note": "Its charges' forms lie 2.4 Å apart. A form of it settled lower while its hops were searched.", "r²SCAN": 0.33, "HSE06": 0.07, "DD-PBE0": -0.41, "HISS": -0.27, "HSE06, relaxed": 0.05}]}, {"quantity": "the formation energy at charge +1, in eV", "methods_and_checks": ["Plane-wave PAW DFT in our DFT code, in periodic amorphous cells of about 72 metal atoms that a learned potential quenched and r²SCAN relaxed. r²SCAN found the structures, and the hybrids are single points there. DD-PBE0 has 1/ε∞ of exact exchange, and HISS is a double range-separated hybrid. Each site is an O that was chosen at random, apart from its cell's others. \"HSE06, relaxed\" is no single point, but has each structure converged again in HSE06. At each charge DFT relaxed starting structures about the site. Where a first round of those gave a form of the wanted sort, with an even number of electrons, a learned potential proposed more. The lowest form of that sort was taken, which needn't be the lowest in the cell. Where hops were searched, it then settled, step by step, into any lower minimum that it reaches with its charge kept, either over less than 0.2 eV or, if that minimum is no hop away, by a way no higher than its lowest hop. The film wasn't annealed about it. At +1 it's the ion Cl⁻ at the chosen O's site, or within 2.5 Å of it. At −1, r²SCAN searched for a form that traps two further electrons on metals, of which one lies within 4.2 Å of that site or of the ion. Where there is none, or the level (+1/−1) lies over the conduction edge, it's a shallow donor as far as this search shows, and any such trap is at most metastable. Its starts had the ion at or beside its site, so that form and level are for an ion that has had no time to diffuse away. Parting into a neutral vacancy and a distant ion is often lower, and is estimated apart, where both were calculated. That adds the vacancy's formation energy to that of the added ion that is its cell's lowest in r²SCAN, with no interaction or barrier. Charge 0 wasn't searched, since all three traps of one electron that we tested gave it to the band in a larger cell. A formation energy has the Fermi level at the same method's conduction edge, counts Cl from ½Cl₂ and O from ½O₂ at rest, and has Kumagai and Oba's correction for a charge's images. A level (q/q′) is the Fermi level at which those charges' lowest forms tie. Unless they say otherwise, levels are counted from the same method's conduction edge in the perfect cell, with its atoms at rest, so a positive one is in the band. The valence edge is that cell's highest filled level, and a level under it means that the holes would rather be in the band. Two charges' forms may lie at different places, and what is calculated from both then includes the energy of that move. A site that has no such form, as one that traps nothing, has no value. At 30 sites of ten such defects in three compositions, r²SCAN's search was repeated with up to twice the starts and other random shakes. Of their 55 forms, 51 kept their energy within 0.05 eV. The other four differed by 0.3 to 0.5 eV (20 to 35% of r²SCAN's mean gap), two each way, so a search can miss a lower form. The two that fell were among the five traps beside F or Cl, so the level (+1/−1) may well be too high, there by 0.15 eV. In cells four times as large, relaxed again in r²SCAN at the lower cutoff and with no new search, 55 formation energies moved by 0.13 eV, and 39 levels by 0.12 (root mean squares; both about 9% of that gap). Those of charged added O, of two holes and of two trapped electrons moved by up to 0.5. At the same structures, 16 r²SCAN levels differed in VASP by 0.04 eV, and 47 formation energies by 0.08 (root mean squares; 3 and 6% of that gap). At 15 sites this defect's formation energy at +1 was higher there, by 0.13 eV (9%) on average, for a reason that we haven't traced. From each method's conduction edge, 27 two-electron levels of added O, and of N, F or Cl in an O's place, lay on average 0.60 eV higher in r²SCAN than in the RPA with G₀W₀'s edge, and 0.42 higher in HSE06 (20 and 14% of G₀W₀'s gap). DD-PBE0's and HISS's differed from the RPA's by 2 and 4% of it (root mean squares). No energy or level of this defect in an amorphous film was compared with a measurement, so those and their trends with composition are unchecked. In crystals, the enthalpies of making ZnCl₂, GaCl₃ and InCl₃ from their metals' oxides and Cl₂, with O₂ given off, were compared with measured ones, at 298 K and with r²SCAN's harmonic modes. HSE06's were 0.06 eV off for each Cl (a root mean square; 25% of these small enthalpies), within our bar of 0.2 eV, r²SCAN's 28%, DD-PBE0's 24% and HISS's 9%. HSE06's changes between metals were off by 12% of the measured changes, within our bar of 50%. None has dispersion, which would lower these open crystals, so errors may cancel there. HSE06's gap of amorphous InGaZnO₄ is 21% under measured ones, and DD-PBE0's and HISS's are 8 to 9% over."], "members": [{"member": "cell 1, site 123 (GaZn3)", "r²SCAN": 1.3, "HSE06": 1.74, "DD-PBE0": 2.22, "HISS": 2.19, "HSE06, relaxed": 1.75}, {"member": "cell 2, site 131 (Ga2Zn)", "note": "Its own metals are GaZn2.", "r²SCAN": 1.88, "HSE06": 2.27, "DD-PBE0": 2.76, "HISS": 2.75, "HSE06, relaxed": 2.29}, {"member": "cell 3, site 113 (GaZn3)", "note": "Its own metals are Zn3. A form of it settled lower while its hops were searched.", "r²SCAN": 1.08, "HSE06": 1.4, "DD-PBE0": 1.81, "HISS": 1.56, "HSE06, relaxed": 1.41}, {"member": "cell 4, site 104 (Zn4)", "note": "Its own metals are Zn3. Its defect led to a lower form of the cell.", "r²SCAN": 1.16, "HSE06": 1.56, "DD-PBE0": 2.0, "HISS": 1.85, "HSE06, relaxed": 1.57}, {"member": "cell 5, site 116 (Ga2Zn)", "r²SCAN": 1.98, "HSE06": 2.4, "DD-PBE0": 2.9, "HISS": 2.93, "HSE06, relaxed": 2.41}, {"member": "cell 6, site 126 (GaZn3)", "r²SCAN": 1.57, "HSE06": 2.03, "DD-PBE0": 2.5, "HISS": 2.5, "HSE06, relaxed": 2.03}, {"member": "cell 7, site 107 (GaZn3)", "note": "Its own metals are GaZn2. A form of it settled lower while its hops were searched.", "r²SCAN": 1.46, "HSE06": 1.95, "DD-PBE0": 2.47, "HISS": 2.59, "HSE06, relaxed": 1.98}], "agreement": {"margin": 0.05, "all methods": {"on_each_member's_sign": {"agree": 7, "disagree": 0}, "on_each_pair's_order": {"agree": 20, "disagree": 1}}, "HSE06 against r²SCAN": {"on_each_member's_sign": {"agree": 7, "disagree": 0}, "on_each_pair's_order": {"agree": 21, "disagree": 0}, "mean_difference": 0.417, "mean_absolute_difference_as_percent_of_the_mean_size": 28.0, "mean_absolute_difference_in_changes_between_members_as_percent_of_their_mean_size": 15.6}, "DD-PBE0 against r²SCAN": {"on_each_member's_sign": {"agree": 7, "disagree": 0}, "on_each_pair's_order": {"agree": 20, "disagree": 0, "too_close_to_tell": 1}, "mean_difference": 0.89, "mean_absolute_difference_as_percent_of_the_mean_size": 59.7, "mean_absolute_difference_in_changes_between_members_as_percent_of_their_mean_size": 24.0}, "HISS against r²SCAN": {"on_each_member's_sign": {"agree": 7, "disagree": 0}, "on_each_pair's_order": {"agree": 20, "disagree": 1}, "mean_difference": 0.849, "mean_absolute_difference_as_percent_of_the_mean_size": 57.0, "mean_absolute_difference_in_changes_between_members_as_percent_of_their_mean_size": 57.4}, "HSE06, relaxed against r²SCAN": {"on_each_member's_sign": {"agree": 7, "disagree": 0}, "on_each_pair's_order": {"agree": 20, "disagree": 0, "too_close_to_tell": 1}, "mean_difference": 0.43, "mean_absolute_difference_as_percent_of_the_mean_size": 28.9, "mean_absolute_difference_in_changes_between_members_as_percent_of_their_mean_size": 16.1}}}, {"quantity": "the formation energy at charge −1, in eV", "methods_and_checks": ["Plane-wave PAW DFT in our DFT code, in periodic amorphous cells of about 72 metal atoms that a learned potential quenched and r²SCAN relaxed. r²SCAN found the structures, and the hybrids are single points there. DD-PBE0 has 1/ε∞ of exact exchange, and HISS is a double range-separated hybrid. Each site is an O that was chosen at random, apart from its cell's others. \"HSE06, relaxed\" is no single point, but has each structure converged again in HSE06. At each charge DFT relaxed starting structures about the site. Where a first round of those gave a form of the wanted sort, with an even number of electrons, a learned potential proposed more. The lowest form of that sort was taken, which needn't be the lowest in the cell. Where hops were searched, it then settled, step by step, into any lower minimum that it reaches with its charge kept, either over less than 0.2 eV or, if that minimum is no hop away, by a way no higher than its lowest hop. The film wasn't annealed about it. At +1 it's the ion Cl⁻ at the chosen O's site, or within 2.5 Å of it. At −1, r²SCAN searched for a form that traps two further electrons on metals, of which one lies within 4.2 Å of that site or of the ion. Where there is none, or the level (+1/−1) lies over the conduction edge, it's a shallow donor as far as this search shows, and any such trap is at most metastable. Its starts had the ion at or beside its site, so that form and level are for an ion that has had no time to diffuse away. Parting into a neutral vacancy and a distant ion is often lower, and is estimated apart, where both were calculated. That adds the vacancy's formation energy to that of the added ion that is its cell's lowest in r²SCAN, with no interaction or barrier. Charge 0 wasn't searched, since all three traps of one electron that we tested gave it to the band in a larger cell. A formation energy has the Fermi level at the same method's conduction edge, counts Cl from ½Cl₂ and O from ½O₂ at rest, and has Kumagai and Oba's correction for a charge's images. A level (q/q′) is the Fermi level at which those charges' lowest forms tie. Unless they say otherwise, levels are counted from the same method's conduction edge in the perfect cell, with its atoms at rest, so a positive one is in the band. The valence edge is that cell's highest filled level, and a level under it means that the holes would rather be in the band. Two charges' forms may lie at different places, and what is calculated from both then includes the energy of that move. A site that has no such form, as one that traps nothing, has no value. At 30 sites of ten such defects in three compositions, r²SCAN's search was repeated with up to twice the starts and other random shakes. Of their 55 forms, 51 kept their energy within 0.05 eV. The other four differed by 0.3 to 0.5 eV (20 to 35% of r²SCAN's mean gap), two each way, so a search can miss a lower form. The two that fell were among the five traps beside F or Cl, so the level (+1/−1) may well be too high, there by 0.15 eV. In cells four times as large, relaxed again in r²SCAN at the lower cutoff and with no new search, 55 formation energies moved by 0.13 eV, and 39 levels by 0.12 (root mean squares; both about 9% of that gap). Those of charged added O, of two holes and of two trapped electrons moved by up to 0.5. At the same structures, 16 r²SCAN levels differed in VASP by 0.04 eV, and 47 formation energies by 0.08 (root mean squares; 3 and 6% of that gap). At 15 sites this defect's formation energy at +1 was higher there, by 0.13 eV (9%) on average, for a reason that we haven't traced. From each method's conduction edge, 27 two-electron levels of added O, and of N, F or Cl in an O's place, lay on average 0.60 eV higher in r²SCAN than in the RPA with G₀W₀'s edge, and 0.42 higher in HSE06 (20 and 14% of G₀W₀'s gap). DD-PBE0's and HISS's differed from the RPA's by 2 and 4% of it (root mean squares). No energy or level of this defect in an amorphous film was compared with a measurement, so those and their trends with composition are unchecked. In crystals, the enthalpies of making ZnCl₂, GaCl₃ and InCl₃ from their metals' oxides and Cl₂, with O₂ given off, were compared with measured ones, at 298 K and with r²SCAN's harmonic modes. HSE06's were 0.06 eV off for each Cl (a root mean square; 25% of these small enthalpies), within our bar of 0.2 eV, r²SCAN's 28%, DD-PBE0's 24% and HISS's 9%. HSE06's changes between metals were off by 12% of the measured changes, within our bar of 50%. None has dispersion, which would lower these open crystals, so errors may cancel there. HSE06's gap of amorphous InGaZnO₄ is 21% under measured ones, and DD-PBE0's and HISS's are 8 to 9% over."], "members": [{"member": "cell 1, site 123 (GaZn3)", "note": "Its own metals are Zn4. One of its forms is shallow in r²SCAN.", "HSE06": 2.59, "DD-PBE0": 2.1, "HISS": 2.44, "HSE06, relaxed": 2.58}, {"member": "cell 2, site 131 (Ga2Zn)", "note": "Its own metals are GaZn2. One of its forms is shallow in r²SCAN.", "DD-PBE0": 3.29, "HISS": 3.8, "HSE06, relaxed": 3.66}, {"member": "cell 3, site 113 (GaZn3)", "note": "Its own metals are Zn3. One of its forms is shallow in r²SCAN.", "HSE06": 2.49, "DD-PBE0": 2.0, "HISS": 2.32, "HSE06, relaxed": 2.47}, {"member": "cell 4, site 104 (Zn4)", "note": "Its own metals are Zn2. Its defect led to a lower form of the cell. One of its forms is shallow in r²SCAN.", "HSE06": 1.24, "DD-PBE0": 0.8, "HISS": 1.16, "HSE06, relaxed": 1.21}, {"member": "cell 5, site 116 (Ga2Zn)", "note": "Its own metals are GaZn. One of its forms is shallow in r²SCAN.", "HSE06": 3.17, "DD-PBE0": 2.67, "HISS": 2.98, "HSE06, relaxed": 3.13}, {"member": "cell 6, site 126 (GaZn3)", "note": "Its own metals are Zn3.", "r²SCAN": 2.09, "HSE06": 2.05, "DD-PBE0": 1.58, "HISS": 2.05, "HSE06, relaxed": 2.02}, {"member": "cell 7, site 107 (GaZn3)", "note": "Its own metals are Zn3. ", "r²SCAN": 2.13, "HSE06": 2.1, "DD-PBE0": 1.65, "HISS": 2.06, "HSE06, relaxed": 2.08}]}, {"quantity": "the Fermi level at which the ion at charge +1 would take two electrons and part into a neutral vacancy and a distant ion, from the conduction edge, in eV", "methods_and_checks": ["Plane-wave PAW DFT in our DFT code, in periodic amorphous cells of about 72 metal atoms that a learned potential quenched and r²SCAN relaxed. r²SCAN found the structures, and the hybrids are single points there. DD-PBE0 has 1/ε∞ of exact exchange, and HISS is a double range-separated hybrid. Each site is an O that was chosen at random, apart from its cell's others. \"HSE06, relaxed\" is no single point, but has each structure converged again in HSE06. At each charge DFT relaxed starting structures about the site. Where a first round of those gave a form of the wanted sort, with an even number of electrons, a learned potential proposed more. The lowest form of that sort was taken, which needn't be the lowest in the cell. Where hops were searched, it then settled, step by step, into any lower minimum that it reaches with its charge kept, either over less than 0.2 eV or, if that minimum is no hop away, by a way no higher than its lowest hop. The film wasn't annealed about it. At +1 it's the ion Cl⁻ at the chosen O's site, or within 2.5 Å of it. At −1, r²SCAN searched for a form that traps two further electrons on metals, of which one lies within 4.2 Å of that site or of the ion. Where there is none, or the level (+1/−1) lies over the conduction edge, it's a shallow donor as far as this search shows, and any such trap is at most metastable. Its starts had the ion at or beside its site, so that form and level are for an ion that has had no time to diffuse away. Parting into a neutral vacancy and a distant ion is often lower, and is estimated apart, where both were calculated. That adds the vacancy's formation energy to that of the added ion that is its cell's lowest in r²SCAN, with no interaction or barrier. Charge 0 wasn't searched, since all three traps of one electron that we tested gave it to the band in a larger cell. A formation energy has the Fermi level at the same method's conduction edge, counts Cl from ½Cl₂ and O from ½O₂ at rest, and has Kumagai and Oba's correction for a charge's images. A level (q/q′) is the Fermi level at which those charges' lowest forms tie. Unless they say otherwise, levels are counted from the same method's conduction edge in the perfect cell, with its atoms at rest, so a positive one is in the band. The valence edge is that cell's highest filled level, and a level under it means that the holes would rather be in the band. Two charges' forms may lie at different places, and what is calculated from both then includes the energy of that move. A site that has no such form, as one that traps nothing, has no value. At 30 sites of ten such defects in three compositions, r²SCAN's search was repeated with up to twice the starts and other random shakes. Of their 55 forms, 51 kept their energy within 0.05 eV. The other four differed by 0.3 to 0.5 eV (20 to 35% of r²SCAN's mean gap), two each way, so a search can miss a lower form. The two that fell were among the five traps beside F or Cl, so the level (+1/−1) may well be too high, there by 0.15 eV. In cells four times as large, relaxed again in r²SCAN at the lower cutoff and with no new search, 55 formation energies moved by 0.13 eV, and 39 levels by 0.12 (root mean squares; both about 9% of that gap). Those of charged added O, of two holes and of two trapped electrons moved by up to 0.5. At the same structures, 16 r²SCAN levels differed in VASP by 0.04 eV, and 47 formation energies by 0.08 (root mean squares; 3 and 6% of that gap). At 15 sites this defect's formation energy at +1 was higher there, by 0.13 eV (9%) on average, for a reason that we haven't traced. From each method's conduction edge, 27 two-electron levels of added O, and of N, F or Cl in an O's place, lay on average 0.60 eV higher in r²SCAN than in the RPA with G₀W₀'s edge, and 0.42 higher in HSE06 (20 and 14% of G₀W₀'s gap). DD-PBE0's and HISS's differed from the RPA's by 2 and 4% of it (root mean squares). No energy or level of this defect in an amorphous film was compared with a measurement, so those and their trends with composition are unchecked. In crystals, the enthalpies of making ZnCl₂, GaCl₃ and InCl₃ from their metals' oxides and Cl₂, with O₂ given off, were compared with measured ones, at 298 K and with r²SCAN's harmonic modes. HSE06's were 0.06 eV off for each Cl (a root mean square; 25% of these small enthalpies), within our bar of 0.2 eV, r²SCAN's 28%, DD-PBE0's 24% and HISS's 9%. HSE06's changes between metals were off by 12% of the measured changes, within our bar of 50%. None has dispersion, which would lower these open crystals, so errors may cancel there. HSE06's gap of amorphous InGaZnO₄ is 21% under measured ones, and DD-PBE0's and HISS's are 8 to 9% over."], "members": [{"member": "cell 1, site 123 (GaZn3)", "r²SCAN": 0.55, "HSE06": 0.29, "DD-PBE0": -0.2, "HISS": -0.01, "HSE06, relaxed": 0.27}, {"member": "cell 2, site 131 (Ga2Zn)", "r²SCAN": 0.39, "HSE06": 0.14, "DD-PBE0": -0.33, "HISS": -0.13, "HSE06, relaxed": 0.12}, {"member": "cell 3, site 113 (GaZn3)", "note": "A form of it settled lower while its hops were searched.", "r²SCAN": 0.29, "HSE06": 0.09, "DD-PBE0": -0.36, "HISS": -0.14, "HSE06, relaxed": 0.07}, {"member": "cell 5, site 116 (Ga2Zn)", "r²SCAN": 0.07, "HSE06": -0.19, "DD-PBE0": -0.7, "HISS": -0.57, "HSE06, relaxed": -0.21}, {"member": "cell 6, site 126 (GaZn3)", "r²SCAN": 0.21, "HSE06": -0.08, "DD-PBE0": -0.54, "HISS": -0.35, "HSE06, relaxed": -0.09}], "agreement": {"margin": 0.05, "all methods": {"on_each_member's_sign": {"agree": 0, "disagree": 5}, "on_each_pair's_order": {"agree": 9, "disagree": 0, "too_close_to_tell": 1}}, "HSE06 against r²SCAN": {"on_each_member's_sign": {"agree": 3, "disagree": 2}, "on_each_pair's_order": {"agree": 9, "disagree": 0, "too_close_to_tell": 1}, "mean_difference": -0.252, "mean_absolute_difference_as_percent_of_the_mean_size": 83.4, "mean_absolute_difference_in_changes_between_members_as_percent_of_their_mean_size": 16.7}, "DD-PBE0 against r²SCAN": {"on_each_member's_sign": {"agree": 0, "disagree": 5}, "on_each_pair's_order": {"agree": 9, "disagree": 0, "too_close_to_tell": 1}, "mean_difference": -0.728, "mean_absolute_difference_as_percent_of_the_mean_size": 241.1, "mean_absolute_difference_in_changes_between_members_as_percent_of_their_mean_size": 23.7}, "HISS against r²SCAN": {"on_each_member's_sign": {"agree": 0, "disagree": 4, "too_close_to_tell": 1}, "on_each_pair's_order": {"agree": 9, "disagree": 0, "too_close_to_tell": 1}, "mean_difference": -0.542, "mean_absolute_difference_as_percent_of_the_mean_size": 179.5, "mean_absolute_difference_in_changes_between_members_as_percent_of_their_mean_size": 40.4}, "HSE06, relaxed against r²SCAN": {"on_each_member's_sign": {"agree": 3, "disagree": 2}, "on_each_pair's_order": {"agree": 9, "disagree": 0, "too_close_to_tell": 1}, "mean_difference": -0.27, "mean_absolute_difference_as_percent_of_the_mean_size": 89.4, "mean_absolute_difference_in_changes_between_members_as_percent_of_their_mean_size": 14.9}}}, {"quantity": "the energy of filling the same site's vacancy from ½Cl₂, from charge 0 to +1, with electrons at the conduction edge, in eV", "methods_and_checks": ["Plane-wave PAW DFT in our DFT code, in periodic amorphous cells of about 72 metal atoms that a learned potential quenched and r²SCAN relaxed. r²SCAN found the structures, and the hybrids are single points there. DD-PBE0 has 1/ε∞ of exact exchange, and HISS is a double range-separated hybrid. Each site is an O that was chosen at random, apart from its cell's others. \"HSE06, relaxed\" is no single point, but has each structure converged again in HSE06. At each charge DFT relaxed starting structures about the site. Where a first round of those gave a form of the wanted sort, with an even number of electrons, a learned potential proposed more. The lowest form of that sort was taken, which needn't be the lowest in the cell. Where hops were searched, it then settled, step by step, into any lower minimum that it reaches with its charge kept, either over less than 0.2 eV or, if that minimum is no hop away, by a way no higher than its lowest hop. The film wasn't annealed about it. At +1 it's the ion Cl⁻ at the chosen O's site, or within 2.5 Å of it. At −1, r²SCAN searched for a form that traps two further electrons on metals, of which one lies within 4.2 Å of that site or of the ion. Where there is none, or the level (+1/−1) lies over the conduction edge, it's a shallow donor as far as this search shows, and any such trap is at most metastable. Its starts had the ion at or beside its site, so that form and level are for an ion that has had no time to diffuse away. Parting into a neutral vacancy and a distant ion is often lower, and is estimated apart, where both were calculated. That adds the vacancy's formation energy to that of the added ion that is its cell's lowest in r²SCAN, with no interaction or barrier. Charge 0 wasn't searched, since all three traps of one electron that we tested gave it to the band in a larger cell. A formation energy has the Fermi level at the same method's conduction edge, counts Cl from ½Cl₂ and O from ½O₂ at rest, and has Kumagai and Oba's correction for a charge's images. A level (q/q′) is the Fermi level at which those charges' lowest forms tie. Unless they say otherwise, levels are counted from the same method's conduction edge in the perfect cell, with its atoms at rest, so a positive one is in the band. The valence edge is that cell's highest filled level, and a level under it means that the holes would rather be in the band. Two charges' forms may lie at different places, and what is calculated from both then includes the energy of that move. A site that has no such form, as one that traps nothing, has no value. At 30 sites of ten such defects in three compositions, r²SCAN's search was repeated with up to twice the starts and other random shakes. Of their 55 forms, 51 kept their energy within 0.05 eV. The other four differed by 0.3 to 0.5 eV (20 to 35% of r²SCAN's mean gap), two each way, so a search can miss a lower form. The two that fell were among the five traps beside F or Cl, so the level (+1/−1) may well be too high, there by 0.15 eV. In cells four times as large, relaxed again in r²SCAN at the lower cutoff and with no new search, 55 formation energies moved by 0.13 eV, and 39 levels by 0.12 (root mean squares; both about 9% of that gap). Those of charged added O, of two holes and of two trapped electrons moved by up to 0.5. At the same structures, 16 r²SCAN levels differed in VASP by 0.04 eV, and 47 formation energies by 0.08 (root mean squares; 3 and 6% of that gap). At 15 sites this defect's formation energy at +1 was higher there, by 0.13 eV (9%) on average, for a reason that we haven't traced. From each method's conduction edge, 27 two-electron levels of added O, and of N, F or Cl in an O's place, lay on average 0.60 eV higher in r²SCAN than in the RPA with G₀W₀'s edge, and 0.42 higher in HSE06 (20 and 14% of G₀W₀'s gap). DD-PBE0's and HISS's differed from the RPA's by 2 and 4% of it (root mean squares). No energy or level of this defect in an amorphous film was compared with a measurement, so those and their trends with composition are unchecked. In crystals, the enthalpies of making ZnCl₂, GaCl₃ and InCl₃ from their metals' oxides and Cl₂, with O₂ given off, were compared with measured ones, at 298 K and with r²SCAN's harmonic modes. HSE06's were 0.06 eV off for each Cl (a root mean square; 25% of these small enthalpies), within our bar of 0.2 eV, r²SCAN's 28%, DD-PBE0's 24% and HISS's 9%. HSE06's changes between metals were off by 12% of the measured changes, within our bar of 50%. None has dispersion, which would lower these open crystals, so errors may cancel there. HSE06's gap of amorphous InGaZnO₄ is 21% under measured ones, and DD-PBE0's and HISS's are 8 to 9% over."], "members": [{"member": "cell 1, site 123 (GaZn3)", "r²SCAN": -2.45, "HSE06": -1.84, "DD-PBE0": -1.45, "HISS": -1.78, "HSE06, relaxed": -1.82}, {"member": "cell 2, site 131 (Ga2Zn)", "r²SCAN": -2.13, "HSE06": -1.58, "DD-PBE0": -1.21, "HISS": -1.55, "HSE06, relaxed": -1.56}, {"member": "cell 3, site 113 (GaZn3)", "r²SCAN": -2.02, "HSE06": -1.54, "DD-PBE0": -1.19, "HISS": -1.59, "HSE06, relaxed": -1.52}, {"member": "cell 5, site 116 (Ga2Zn)", "r²SCAN": -2.26, "HSE06": -1.72, "DD-PBE0": -1.32, "HISS": -1.61, "HSE06, relaxed": -1.7}, {"member": "cell 6, site 126 (GaZn3)", "r²SCAN": -2.25, "HSE06": -1.61, "DD-PBE0": -1.26, "HISS": -1.57, "HSE06, relaxed": -1.61}], "agreement": {"margin": 0.05, "all methods": {"on_each_member's_sign": {"agree": 5, "disagree": 0}, "on_each_pair's_order": {"agree": 5, "disagree": 0, "too_close_to_tell": 5}}, "HSE06 against r²SCAN": {"on_each_member's_sign": {"agree": 5, "disagree": 0}, "on_each_pair's_order": {"agree": 7, "disagree": 0, "too_close_to_tell": 3}, "mean_difference": 0.564, "mean_absolute_difference_as_percent_of_the_mean_size": 25.4, "mean_absolute_difference_in_changes_between_members_as_percent_of_their_mean_size": 39.4}, "DD-PBE0 against r²SCAN": {"on_each_member's_sign": {"agree": 5, "disagree": 0}, "on_each_pair's_order": {"agree": 7, "disagree": 0, "too_close_to_tell": 3}, "mean_difference": 0.936, "mean_absolute_difference_as_percent_of_the_mean_size": 42.1, "mean_absolute_difference_in_changes_between_members_as_percent_of_their_mean_size": 41.4}, "HISS against r²SCAN": {"on_each_member's_sign": {"agree": 5, "disagree": 0}, "on_each_pair's_order": {"agree": 5, "disagree": 0, "too_close_to_tell": 5}, "mean_difference": 0.602, "mean_absolute_difference_as_percent_of_the_mean_size": 27.1, "mean_absolute_difference_in_changes_between_members_as_percent_of_their_mean_size": 59.6}, "HSE06, relaxed against r²SCAN": {"on_each_member's_sign": {"agree": 5, "disagree": 0}, "on_each_pair's_order": {"agree": 7, "disagree": 0, "too_close_to_tell": 3}, "mean_difference": 0.58, "mean_absolute_difference_as_percent_of_the_mean_size": 26.1, "mean_absolute_difference_in_changes_between_members_as_percent_of_their_mean_size": 35.4}}}, {"quantity": "the energy of filling the same site's vacancy from ½Cl₂, from charge +2 to +1, with electrons at the conduction edge, in eV", "methods_and_checks": ["Plane-wave PAW DFT in our DFT code, in periodic amorphous cells of about 72 metal atoms that a learned potential quenched and r²SCAN relaxed. r²SCAN found the structures, and the hybrids are single points there. DD-PBE0 has 1/ε∞ of exact exchange, and HISS is a double range-separated hybrid. Each site is an O that was chosen at random, apart from its cell's others. \"HSE06, relaxed\" is no single point, but has each structure converged again in HSE06. At each charge DFT relaxed starting structures about the site. Where a first round of those gave a form of the wanted sort, with an even number of electrons, a learned potential proposed more. The lowest form of that sort was taken, which needn't be the lowest in the cell. Where hops were searched, it then settled, step by step, into any lower minimum that it reaches with its charge kept, either over less than 0.2 eV or, if that minimum is no hop away, by a way no higher than its lowest hop. The film wasn't annealed about it. At +1 it's the ion Cl⁻ at the chosen O's site, or within 2.5 Å of it. At −1, r²SCAN searched for a form that traps two further electrons on metals, of which one lies within 4.2 Å of that site or of the ion. Where there is none, or the level (+1/−1) lies over the conduction edge, it's a shallow donor as far as this search shows, and any such trap is at most metastable. Its starts had the ion at or beside its site, so that form and level are for an ion that has had no time to diffuse away. Parting into a neutral vacancy and a distant ion is often lower, and is estimated apart, where both were calculated. That adds the vacancy's formation energy to that of the added ion that is its cell's lowest in r²SCAN, with no interaction or barrier. Charge 0 wasn't searched, since all three traps of one electron that we tested gave it to the band in a larger cell. A formation energy has the Fermi level at the same method's conduction edge, counts Cl from ½Cl₂ and O from ½O₂ at rest, and has Kumagai and Oba's correction for a charge's images. A level (q/q′) is the Fermi level at which those charges' lowest forms tie. Unless they say otherwise, levels are counted from the same method's conduction edge in the perfect cell, with its atoms at rest, so a positive one is in the band. The valence edge is that cell's highest filled level, and a level under it means that the holes would rather be in the band. Two charges' forms may lie at different places, and what is calculated from both then includes the energy of that move. A site that has no such form, as one that traps nothing, has no value. At 30 sites of ten such defects in three compositions, r²SCAN's search was repeated with up to twice the starts and other random shakes. Of their 55 forms, 51 kept their energy within 0.05 eV. The other four differed by 0.3 to 0.5 eV (20 to 35% of r²SCAN's mean gap), two each way, so a search can miss a lower form. The two that fell were among the five traps beside F or Cl, so the level (+1/−1) may well be too high, there by 0.15 eV. In cells four times as large, relaxed again in r²SCAN at the lower cutoff and with no new search, 55 formation energies moved by 0.13 eV, and 39 levels by 0.12 (root mean squares; both about 9% of that gap). Those of charged added O, of two holes and of two trapped electrons moved by up to 0.5. At the same structures, 16 r²SCAN levels differed in VASP by 0.04 eV, and 47 formation energies by 0.08 (root mean squares; 3 and 6% of that gap). At 15 sites this defect's formation energy at +1 was higher there, by 0.13 eV (9%) on average, for a reason that we haven't traced. From each method's conduction edge, 27 two-electron levels of added O, and of N, F or Cl in an O's place, lay on average 0.60 eV higher in r²SCAN than in the RPA with G₀W₀'s edge, and 0.42 higher in HSE06 (20 and 14% of G₀W₀'s gap). DD-PBE0's and HISS's differed from the RPA's by 2 and 4% of it (root mean squares). No energy or level of this defect in an amorphous film was compared with a measurement, so those and their trends with composition are unchecked. In crystals, the enthalpies of making ZnCl₂, GaCl₃ and InCl₃ from their metals' oxides and Cl₂, with O₂ given off, were compared with measured ones, at 298 K and with r²SCAN's harmonic modes. HSE06's were 0.06 eV off for each Cl (a root mean square; 25% of these small enthalpies), within our bar of 0.2 eV, r²SCAN's 28%, DD-PBE0's 24% and HISS's 9%. HSE06's changes between metals were off by 12% of the measured changes, within our bar of 50%. None has dispersion, which would lower these open crystals, so errors may cancel there. HSE06's gap of amorphous InGaZnO₄ is 21% under measured ones, and DD-PBE0's and HISS's are 8 to 9% over."], "members": [{"member": "cell 1, site 123 (GaZn3)", "r²SCAN": -2.22, "HSE06": -2.16, "DD-PBE0": -2.73, "HISS": -2.67, "HSE06, relaxed": -2.17}, {"member": "cell 2, site 131 (Ga2Zn)", "r²SCAN": -3.16, "HSE06": -3.17, "DD-PBE0": -3.8, "HISS": -3.87, "HSE06, relaxed": -3.17}, {"member": "cell 3, site 113 (GaZn3)", "r²SCAN": -2.3, "HSE06": -2.26, "DD-PBE0": -2.95, "HISS": -3.02, "HSE06, relaxed": -2.28}, {"member": "cell 5, site 116 (Ga2Zn)", "r²SCAN": -2.75, "HSE06": -2.78, "DD-PBE0": -3.42, "HISS": -3.35, "HSE06, relaxed": -2.79}, {"member": "cell 6, site 126 (GaZn3)", "r²SCAN": -2.25, "HSE06": -2.24, "DD-PBE0": -2.93, "HISS": -3.0, "HSE06, relaxed": -2.26}], "agreement": {"margin": 0.05, "all methods": {"on_each_member's_sign": {"agree": 5, "disagree": 0}, "on_each_pair's_order": {"agree": 8, "disagree": 0, "too_close_to_tell": 2}}, "HSE06 against r²SCAN": {"on_each_member's_sign": {"agree": 5, "disagree": 0}, "on_each_pair's_order": {"agree": 8, "disagree": 0, "too_close_to_tell": 2}, "mean_difference": 0.014, "mean_absolute_difference_as_percent_of_the_mean_size": 1.2, "mean_absolute_difference_in_changes_between_members_as_percent_of_their_mean_size": 9.7}, "DD-PBE0 against r²SCAN": {"on_each_member's_sign": {"agree": 5, "disagree": 0}, "on_each_pair's_order": {"agree": 8, "disagree": 0, "too_close_to_tell": 2}, "mean_difference": -0.63, "mean_absolute_difference_as_percent_of_the_mean_size": 24.8, "mean_absolute_difference_in_changes_between_members_as_percent_of_their_mean_size": 15.5}, "HISS against r²SCAN": {"on_each_member's_sign": {"agree": 5, "disagree": 0}, "on_each_pair's_order": {"agree": 8, "disagree": 0, "too_close_to_tell": 2}, "mean_difference": -0.646, "mean_absolute_difference_as_percent_of_the_mean_size": 25.5, "mean_absolute_difference_in_changes_between_members_as_percent_of_their_mean_size": 30.3}, "HSE06, relaxed against r²SCAN": {"on_each_member's_sign": {"agree": 5, "disagree": 0}, "on_each_pair's_order": {"agree": 8, "disagree": 0, "too_close_to_tell": 2}, "mean_difference": 0.002, "mean_absolute_difference_as_percent_of_the_mean_size": 1.0, "mean_absolute_difference_in_changes_between_members_as_percent_of_their_mean_size": 8.8}}}, {"quantity": "the barrier of the lowest hop found at charge +1 (Cl moves to another place), in eV", "methods_and_checks": ["Plane-wave PAW DFT in our DFT code, in periodic amorphous cells of about 72 metal atoms that a learned potential quenched and r²SCAN relaxed. r²SCAN found the structures, and the hybrids are single points there. DD-PBE0 has 1/ε∞ of exact exchange, and HISS is a double range-separated hybrid. Each site is an O that was chosen at random, apart from its cell's others. \"HSE06, relaxed\" is no single point, but has each structure converged again in HSE06. At each charge DFT relaxed starting structures about the site. Where a first round of those gave a form of the wanted sort, with an even number of electrons, a learned potential proposed more. The lowest form of that sort was taken, which needn't be the lowest in the cell. Where hops were searched, it then settled, step by step, into any lower minimum that it reaches with its charge kept, either over less than 0.2 eV or, if that minimum is no hop away, by a way no higher than its lowest hop. The film wasn't annealed about it. At +1 it's the ion Cl⁻ at the chosen O's site, or within 2.5 Å of it. At −1, r²SCAN searched for a form that traps two further electrons on metals, of which one lies within 4.2 Å of that site or of the ion. Where there is none, or the level (+1/−1) lies over the conduction edge, it's a shallow donor as far as this search shows, and any such trap is at most metastable. Its starts had the ion at or beside its site, so that form and level are for an ion that has had no time to diffuse away. Parting into a neutral vacancy and a distant ion is often lower, and is estimated apart, where both were calculated. That adds the vacancy's formation energy to that of the added ion that is its cell's lowest in r²SCAN, with no interaction or barrier. Charge 0 wasn't searched, since all three traps of one electron that we tested gave it to the band in a larger cell. A hop moves the defect by over 1.5 Å, or changes which anions are bonded to each other. It keeps its charge all the way, and in r²SCAN has a barrier back of at least 0.15 eV. Ways on which the charge leaves for a band weren't aimed at, and don't count. A move of under 2.5 Å counts only if the ion both loses a metal and gains one. Changing places with an O was hardly searched. A hop may only cross the void that it's in, and leaving that can take several times as much, so the lowest doesn't show how mobile it is. Its hops were aimed at places between the film's atoms. Most leave its own site vacant, though an O may move in. Those by way of a second vacancy, which may be far lower, weren't searched. A hop's barrier is r²SCAN's highest saddle over the start, with no zero-point energy or correction for images. Where it has several, those within 0.1 eV of that one were tested too, and some lower ones, as where its prefactor is large. Its rate adds the waiting time over any of them that lengthens the wait by a quarter or more in some method. An untested one may still be the slowest. A rate is along that one way, and counts no time in any minimum but the start. A hop's end may fall further. A single hop may be undone, so these aren't the activation energies of diffusion. A hop is a site's lowest of its sort in r²SCAN, even where the defect would sooner ionise. A site has no value where none of that sort was converged, and may have none where its search suggests a lower one, so those that have one needn't be typical. Nor has it one in a method in which the hop is shallow, with a filled level at its start or a counted saddle over the conduction edge or within 0.3 eV of it. Of a site's hops that end with the same sort of bonds among anions, only the lowest counts, and none does where a lower way was left unjoined. At 14 sites of seven such defects in two compositions, r²SCAN's search was repeated with about twice the starts and paths. Two, of F and Cl in an O's place, found lower starts and hadn't ended. Of the others' 14 lowest barriers, eight stayed within 0.05 eV, and six fell, by 3 to 23%, so a lower hop is often missed. Converged again in cells four times as large, in r²SCAN at the lower cutoff, 13 barriers moved by 0.06 eV (root mean square; 4% of their mean), and one of them by about 20%. Another, which moves 26 atoms, didn't converge there. At the same structures, 94 r²SCAN barriers, none of them O₂'s, differed in VASP by 0.05 eV (root mean square; 4% of their mean), and the oxide ion's by 9%. Against the RPA at the same structures, 131 barriers of F, Cl, N₂ and the oxide ion differed by 8% in r²SCAN, 4% in HSE06, 5% in DD-PBE0 and 14% in HISS (root mean squares, over their mean of 1.3 eV). These defects' prefactors weren't tested, and nor was the harmonic approximation. We know of no measured barrier or rate that is surely this defect's, so these values are unchecked."], "members": [{"member": "cell 1, site 123 (GaZn3)", "r²SCAN": 1.49, "HSE06": 1.58, "DD-PBE0": 1.62, "HISS": 1.8}, {"member": "cell 2, site 131 (Ga2Zn)", "note": "Its own metals are GaZn2.", "r²SCAN": 1.87, "HSE06": 2.03, "DD-PBE0": 2.1, "HISS": 2.29, "HSE06, relaxed": 2.03}, {"member": "cell 3, site 113 (GaZn3)", "note": "Its own metals are Zn3.", "r²SCAN": 1.67, "HSE06": 1.77, "DD-PBE0": 1.82, "HISS": 2.01, "HSE06, relaxed": 1.77}, {"member": "cell 4, site 104 (Zn4)", "note": "Its own metals are Zn3. Its defect led to a lower form of the cell.", "r²SCAN": 2.12, "HSE06": 2.21, "DD-PBE0": 2.32, "HISS": 2.52, "HSE06, relaxed": 2.22}, {"member": "cell 5, site 116 (Ga2Zn)", "r²SCAN": 1.98, "HSE06": 2.1, "DD-PBE0": 2.23, "HISS": 2.5, "HSE06, relaxed": 2.1}, {"member": "cell 6, site 126 (GaZn3)", "r²SCAN": 0.9, "HSE06": 0.89, "DD-PBE0": 0.87, "HISS": 0.79, "HSE06, relaxed": 0.9}, {"member": "cell 7, site 107 (GaZn3)", "note": "Its own metals are GaZn2. It starts from a lower form than the first search's, into which it settled.", "r²SCAN": 2.11, "HSE06": 2.17, "DD-PBE0": 2.21, "HISS": 2.28, "HSE06, relaxed": 2.16}], "agreement": {"margin": 0.05, "all methods": {"on_each_member's_sign": {"agree": 7, "disagree": 0}, "on_each_pair's_order": {"agree": 17, "disagree": 1, "too_close_to_tell": 3}}, "HSE06 against r²SCAN": {"on_each_member's_sign": {"agree": 7, "disagree": 0}, "on_each_pair's_order": {"agree": 20, "disagree": 0, "too_close_to_tell": 1}, "mean_difference": 0.0871, "mean_absolute_difference_as_percent_of_the_mean_size": 5.2, "mean_absolute_difference_in_changes_between_members_as_percent_of_their_mean_size": 12.3}, "DD-PBE0 against r²SCAN": {"on_each_member's_sign": {"agree": 7, "disagree": 0}, "on_each_pair's_order": {"agree": 19, "disagree": 0, "too_close_to_tell": 2}, "mean_difference": 0.147, "mean_absolute_difference_as_percent_of_the_mean_size": 9.0, "mean_absolute_difference_in_changes_between_members_as_percent_of_their_mean_size": 22.5}, "HISS against r²SCAN": {"on_each_member's_sign": {"agree": 7, "disagree": 0}, "on_each_pair's_order": {"agree": 17, "disagree": 1, "too_close_to_tell": 3}, "mean_difference": 0.293, "mean_absolute_difference_as_percent_of_the_mean_size": 18.7, "mean_absolute_difference_in_changes_between_members_as_percent_of_their_mean_size": 47.6}, "HSE06, relaxed against r²SCAN": {"on_each_member's_sign": {"agree": 6, "disagree": 0}, "on_each_pair's_order": {"agree": 14, "disagree": 0, "too_close_to_tell": 1}, "mean_difference": 0.0883, "mean_absolute_difference_as_percent_of_the_mean_size": 5.0, "mean_absolute_difference_in_changes_between_members_as_percent_of_their_mean_size": 13.4}}}]}